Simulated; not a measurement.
{"step": "Zr(N(CH3)2)2(Cp)* → Zr(N(CH3)2)2* + (Cp)*", "abbreviations": {"Cp": "cyclopentadienyl, C5H5"}, "face": "D0₂₃-ZrAl₃(110)", "about": "Part of a network of reactions for the thermal atomic layer deposition of ZrAl3 on itself. The slab was cut from the crystal at rev-vdW-DF2's lattice (a = 4.007, c = 17.296 Å), and is 8.6 Å thick, with its lowest 57% of atoms held and Al outermost. In rev-vdW-DF2 it had the lowest surface energy of 26 endings of 5 low-index faces that aren't polar, each in its smallest cell, at chemical potentials midway between those of the film's equilibria with its two neighbouring solids. In rev-vdW-DF2's tests of this slab with Cl, CO and an adatom, a finer k-mesh than the energies' moved an energy of adsorption by up to 0.03 eV (1.9%), a wider cell (where the site was the same) by 0.01 eV (0.7%), and more held layers by 0.05 eV (3.6%), where the percentages are of those energies' mean size. The film is taken to be this form of the crystal, though it may grow in another, or be amorphous.", "method": "Plane-wave PAW DFT in our DFT code. rev-vdW-DF2 made the structures and vibrations, from starts that learned potentials proposed, and r²SCAN+rVV10, optB88-vdW and RPBE are single points on those structures. optB88-vdW is close kin to rev-vdW-DF2, so their agreement shows little, and RPBE has no dispersion, so it binds large fragments too weakly. A star marks what is adsorbed. Each fragment is alone in its cell on a clean face, where a film that grows is crowded and rough. Energies are electronic, with no zero-point energy unless they say so. The slab is Al110Zr30, with its lowest 80 atoms held, in a cell of 2.45 nm² by 27.5 Å, with a dipole correction. Its k-mesh is 2×2 shifted for structures and 2×2 shifted for energies, which are extrapolated from a Gaussian smearing of 0.2 eV. Each energy had a search for lower electronic states. rev-vdW-DF2's also tested for a magnet, and the other methods have spin only where it found one. Wavenumbers are with the slab held still, so by the reduced mass the stretch of a bond to one of its atoms is too low, by up to about half where that atom is much the lighter. Reactants and products are each at their lowest found, and apart, from runs that aren't among those timed here. Atoms count as bonded within 1.22 times the sum of their covalent radii plus 0.1 Å, and hollows of different stacking aren't told apart.", "search": "The learned potential PET-MAD began 32 scans, and refined the lowest, which it also tried at 24 other places. Another learned potential climbed from 32 copies of the lowest tops. DFT tried 3 of the lowest paths, and a lower one may exist. Moves between sites and conformers are taken to be faster than the step. One calculator jumped between all these structures, which is the likely cause of any warning on its trajectory's energy.", "known_errors": ["Against 15 barriers of small molecules on Ru, Rh, Ir and NiAl, derived from measurements (three are those of functionals that match molecular beams, one of them RPBE), the mean absolute error was 0.41 eV (46% of the mean size) in rev-vdW-DF2, 0.50 (55%) in r²SCAN+rVV10, 0.35 (39%) in optB88-vdW and 0.16 (18%) in RPBE. On average rev-vdW-DF2 put the 7 from the gas 0.56 eV (77%) too low, the 5 splittings on the surface 0.29 eV (31%) too low and the 3 recombinations 0.28 eV (22%) too high. In rev-vdW-DF2, 29 differences between them of over 0.2 eV (0.87 on average) were 58% off, and 86% had the right sign. So rev-vdW-DF2 missed our pass mark (0.2 eV and 25%, with differences under 50% off and 85% right in sign). RPBE met it. Trends between faces are barely tested. No measured case had a halogen, a precursor or a large ligand, or was on Mo or a silicide.", "In all 26 whole reactions that were checked against tabulated enthalpies (of metal halides, carbonyls and RuO₄), all four methods put the way from the gaseous precursor to the film too far uphill, by a mean 1.6 to 1.9 eV a molecule (47% to 57% of the mean size). Their spread doesn't show this error, and how it's shared among the steps is unknown.", "A random 162 steps were searched again on PET-MAD alone, about three times as hard and from another seed. In rev-vdW-DF2 its top was over 0.1 eV lower (about 14% of a typical barrier) in 24, and that much higher in 11. Only 10 of the lower ones were converged saddles that lead to the products, and those were at most 0.5 eV lower.", "As a test of the program alone, VASP made r²SCAN+rVV10 single points on the same structures for 1099 steps of smaller fragments without spin. Its barriers differed from our DFT code's by a mean 0.004 eV (0.6% of their mean size), and by at most 0.03."], "outcome": "The top is a saddle that was converged on DFT's forces, with a negative curvature along its mode. DFT relaxations from its two sides gave the structures before and after it. Those could stop at 0.05 eV/Å, so either may be a shelf and no true minimum.", "reaction_energy_eV": {"rev-vdW-DF2": 0.88, "r²SCAN+rVV10": 0.96, "optB88-vdW": 0.9, "RPBE": 0.53, "range": "0.43 eV, 53% of their mean size (0.08 eV without RPBE)", "signs": "agree"}, "in_rev-vdW-DF2": {"apart": {"Zr(N(CH3)2)2(Cp)*": "Zr to 5 Al; N to 1 Al (×2)", "Zr(N(CH3)2)2*": "Zr to 5 Al; N to 1 Al (×2)", "(Cp)*": "C to 1 Al (×2)"}, "along_the_path": {"before": {"eV_against_the_top_on_the_structures_mesh": -2.25, "parting_Zr1–C28_Å": 2.54, "bonded": "Zr to 4 Al and 1 Zr; N to 1 Al (×2)"}, "top": {"eV_against_the_top_on_the_structures_mesh": 0.0, "parting_Zr1–C28_Å": 3.81, "bonded": "Zr to 3 Al and 1 Zr; N to 1 Al (×2); C to 1 Al (×2)"}, "after": {"eV_against_the_top_on_the_structures_mesh": -1.26, "parting_Zr1–C28_Å": 5.13, "bonded": "Zr to 5 Al; N to 1 Al; C to 1 Al (×2)"}}, "at_the_top": {"bonds_to_the_slab_Å": {"Zr1–Al(s)": [2.75, 2.8, 3.01], "Zr1–Zr(s)": [3.03], "N6–Al(s)": [2.1], "N15–Al(s)": [2.08], "C22–Al(s)": [2.29], "C28–Al(s)": [2.43]}, "own_bonds_Å": {"Zr1–N6": 2.18, "C2–N6": 1.47, "Zr1–C7": 2.7, "N6–C7": 1.47, "Zr1–H10": 2.35, "Zr1–N15": 2.19, "C11–N15": 1.47, "Zr1–C16": 2.74, "N15–C16": 1.47, "C20–C22": 1.42, "C22–C24": 1.44, "C24–C26": 1.39, "C20–C28": 1.42, "C26–C28": 1.44}, "bader_charge_e": -1.17, "bader_charges_e": {"Zr1": 1.17, "C2": 0.31, "N6": -1.35, "C7": 0.26, "C11": 0.32, "N15": -1.35, "C16": 0.26, "C20": -0.12, "C22": -0.36, "C24": -0.06, "C26": -0.06, "C28": -0.31}, "work_function_eV": {"clean": 4.21, "with_it": 3.58}, "d_band_centre_of_the_bonded_atoms_when_clean_eV": 1.24, "largest_move_of_a_slab_atom_Å": 0.28, "wavenumbers_cm-1": "23 68 78 81 93 97 112 129 135 142 152 157 166 177 192 208 218 233 244 257 277 286 301 334 344 470 478 565 576 676 716 748 817 818 834 860 871 873 984 1001 1030 1036 1043 1048 1054 1057 1095 1107 1108 1109 1114 1194 1202 1238 1339 1348 1358 1362 1385 1386 1396 1406 1409 1419 1428 1438 1445 1446 1471 1472 2701 2725 2828 2872 2886 2887 2937 2941 2943 2949 2965 3020 3070 3091 3104 3116 3132"}}, "notes": ["Whatever has over nine atoms other than H is in a wider cell than the rest. Each energy is taken against its own cell's clean slab."], "doubts": ["Some of these results are doubtful; see the notes after them."], "notes_on_the_results": {"doubts": ["On a rigid slab the saddle has no imaginary mode, so its lowest one is left out of the rates."]}, "run_times": ["a search for a fragment's poses with the learned potential PET-MAD (169 atoms): 1,397 s on 16 vCPUs (AMD EPYC).", "a search for a step's saddles with the learned potential PET-MAD (169 atoms): 4,890 s on 16 vCPUs (AMD EPYC).", "rev-vdW-DF2 search for a saddle and its ends in our DFT code, with the learned potential PET-MAD choosing the steps, 3 runs (169 atoms): 2,453 to 7,581 s each on 16 vCPUs (AMD EPYC, Intel Xeon).", "rev-vdW-DF2 relaxation of a slab in our DFT code (140 atoms): 65 s on 16 vCPUs (AMD EPYC).", "rev-vdW-DF2 single point on a slab in our DFT code, with a search for lower electronic states, 3 runs (140 to 169 atoms): 54 to 491 s each on 16 vCPUs (AMD EPYC).", "r²SCAN+rVV10 single point on a slab in our DFT code, with a search for lower electronic states, 2 runs (140 to 169 atoms): 318 to 332 s each on 16 vCPUs (Intel Xeon).", "optB88-vdW single point on a slab in our DFT code, with a search for lower electronic states, 2 runs (140 to 169 atoms): 64 to 87 s each on 16 vCPUs (AMD EPYC, Intel Xeon).", "RPBE single point on a slab in our DFT code, with a search for lower electronic states, 2 runs (140 to 169 atoms): 33 to 86 s each on 16 vCPUs (AMD EPYC, Intel Xeon).", "searches for saddles and their ends with a learned potential, and not DFT (169 atoms): 35 s on one shared H100.", "rev-vdW-DF2 relaxation of a held top in our DFT code, with the learned potential PET-MAD choosing the steps (169 atoms): 280 s on 16 vCPUs (Intel Xeon).", "rev-vdW-DF2 force constants of an adsorbate by finite differences in our DFT code, 5 runs (169 atoms): 1,551 to 2,310 s each on 16 vCPUs (AMD EPYC, Intel Xeon)."]}